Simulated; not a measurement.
{"series": "Layers of CH3O*, on the faces of conductors", "what_changes": "the face", "about": "These values are gathered from the members' own records, and the series may have further members that aren't given here. A pair of members is compared in the methods that have both. The methods disagree on it if two put it in opposite orders, each by more than any stated margin, and it's otherwise too close to tell if one is within that margin. Signs are counted likewise. A percentage is null where the mean size is within the margin. Agreement between methods doesn't show that they're right.", "quantities": [{"quantity": "the rise in the mean energy of a copy from a lone one to 5 a nm², with the layer's energy taken as linear between the calculated counts, in eV", "methods_and_checks": ["Plane-wave PAW DFT. rev-vdW-DF2 made the structures and vibrations, from starts that learned potentials proposed, and r²SCAN+rVV10, optB88-vdW and RPBE are single points on those structures. optB88-vdW is close kin to rev-vdW-DF2, so their agreement shows little. RPBE has no dispersion, so it binds large fragments too weakly, to the slab and to each other. A star marks what is adsorbed. Energies are electronic, with no zero-point energy unless they say so. PET-MAD ran with D3 dispersion. Each layer is the lowest that was found with every copy whole and touching the slab, and with no atom of the slab over about 1.8 Å from its site. It has to repeat with the cell, so an order that doesn't fit is missed. Copies may not come within bonding distance, of about 1.25 single bonds, except by metal, Si or B atoms, or as bare P. Nothing here tests a layer against breaking up, or against a compound of the film. Against the 7 densest layers seen in vacuum on Ru and Rh, the mean absolute error was 0.10 of a layer (17% of the mean size) in rev-vdW-DF2, 0.14 (23%) in r²SCAN+rVV10, 0.10 (17%) in optB88-vdW and 0.08 (14%) in RPBE. Ours end where one more molecule binds by under 30 kT, partly at assumed temperatures, and Cl's and Br's were 56% and 31% too dense in rev-vdW-DF2, though slow sticking may limit the measured ones. Against 2 measured falls of binding with coverage on Ru, the mean absolute error was 0.18 eV (41% of the mean size) in rev-vdW-DF2, 0.15 (34%) in r²SCAN+rVV10, 0.18 (40%) in optB88-vdW and 0.07 (16%) in RPBE. So rev-vdW-DF2 met our pass mark (20% in the layers, and 0.2 eV and 50% in the falls). No measured case was of a large ligand, or on Mo or a compound."], "members": [{"member": "Al₃Sc(111)", "note": "Its own record lists doubts.", "rev-vdW-DF2": 0.15, "r²SCAN+rVV10": 0.15, "optB88-vdW": 0.13, "RPBE": 0.17}, {"member": "Al₃Ta(110)", "note": "Its own record lists doubts.", "rev-vdW-DF2": 0.04, "r²SCAN+rVV10": 0.02, "optB88-vdW": 0.02, "RPBE": 0.15}, {"member": "Al₃Ti(110)", "note": "Its own record lists doubts.", "rev-vdW-DF2": -0.01, "r²SCAN+rVV10": -0.03, "optB88-vdW": -0.03, "RPBE": 0.12}, {"member": "C49-TiSi₂(021)", "note": "Its own record lists doubts.", "rev-vdW-DF2": 0.26, "r²SCAN+rVV10": 0.29, "optB88-vdW": 0.25, "RPBE": 0.27}, {"member": "C54-TiSi₂(111)", "note": "It includes a rebuilding of the face, and so isn't only the copies' effect on each other.", "rev-vdW-DF2": -0.11, "r²SCAN+rVV10": -0.11, "optB88-vdW": -0.16, "RPBE": -0.11}, {"member": "C54-TiSi₂(131)", "note": "Its own record lists doubts.", "rev-vdW-DF2": 0.31, "r²SCAN+rVV10": 0.28, "optB88-vdW": 0.3, "RPBE": 0.48}, {"member": "Co(0001)", "rev-vdW-DF2": 0.15, "r²SCAN+rVV10": 0.22, "optB88-vdW": 0.14, "RPBE": 0.19}, {"member": "CoAl(110)", "note": "Its own record lists doubts.", "rev-vdW-DF2": 0.05, "r²SCAN+rVV10": 0.07, "optB88-vdW": 0.03, "RPBE": 0.06}, {"member": "CoSi(100)", "note": "Its own record lists doubts.", "rev-vdW-DF2": 0.06, "r²SCAN+rVV10": 0.07, "optB88-vdW": 0.05, "RPBE": 0.16}, {"member": "CoSi₂(110)", "note": "Its own record lists doubts.", "rev-vdW-DF2": 0.24, "r²SCAN+rVV10": 0.2, "optB88-vdW": 0.25, "RPBE": 0.31}, {"member": "CoSi₂(111)", "note": "Its own record lists doubts.", "rev-vdW-DF2": -0.15, "r²SCAN+rVV10": -0.18, "optB88-vdW": -0.17, "RPBE": -0.07}, {"member": "CsCl-type RuSi(110)", "note": "Its own record lists doubts.", "rev-vdW-DF2": 0.01, "r²SCAN+rVV10": -0.07, "optB88-vdW": 0.08, "RPBE": 0.26}, {"member": "Cu(111)", "note": "Its own record lists doubts.", "rev-vdW-DF2": 0.07, "r²SCAN+rVV10": 0.1, "optB88-vdW": 0.06, "RPBE": 0.07}, {"member": "D0₂₃-ZrAl₃(110)", "note": "Its own record lists doubts.", "rev-vdW-DF2": 0.24, "r²SCAN+rVV10": 0.26, "optB88-vdW": 0.21, "RPBE": 0.32}, {"member": "HfN(100)", "note": "Its own record lists doubts.", "rev-vdW-DF2": -0.08, "r²SCAN+rVV10": -0.08, "optB88-vdW": -0.1, "RPBE": 0.03}, {"member": "HfSi(210)", "note": "Its own record lists doubts.", "rev-vdW-DF2": 0.15, "r²SCAN+rVV10": 0.16, "optB88-vdW": 0.13, "RPBE": 0.27}, {"member": "Ir(100)", "rev-vdW-DF2": 0.07, "r²SCAN+rVV10": 0.06, "optB88-vdW": 0.06, "RPBE": 0.13}, {"member": "Ir(111)", "rev-vdW-DF2": 0.0, "r²SCAN+rVV10": 0.03, "optB88-vdW": -0.04, "RPBE": -0.02}, {"member": "Ir(211)", "note": "Its own record lists doubts.", "rev-vdW-DF2": 0.36, "r²SCAN+rVV10": 0.35, "optB88-vdW": 0.36, "RPBE": 0.44}, {"member": "IrAl(110)", "note": "Its own record lists doubts.", "rev-vdW-DF2": 0.08, "r²SCAN+rVV10": 0.08, "optB88-vdW": 0.07, "RPBE": 0.11}, {"member": "IrSi(011)", "note": "Its own record lists doubts.", "rev-vdW-DF2": -0.01, "r²SCAN+rVV10": 0.02, "optB88-vdW": -0.05, "RPBE": 0.05}, {"member": "MnP-type RhSi(011)", "note": "Its own record lists doubts.", "rev-vdW-DF2": 0.01, "r²SCAN+rVV10": 0.03, "optB88-vdW": -0.02, "RPBE": 0.07}, {"member": "Mo(110)", "note": "Its own record lists doubts.", "rev-vdW-DF2": 0.08, "r²SCAN+rVV10": 0.08, "optB88-vdW": 0.07, "RPBE": 0.11}, {"member": "Mo(111)", "note": "Its own record lists doubts.", "rev-vdW-DF2": -0.07, "r²SCAN+rVV10": -0.08, "optB88-vdW": -0.09, "RPBE": -0.03}, {"member": "Mo(321)", "note": "Its own record lists doubts.", "rev-vdW-DF2": 0.05, "r²SCAN+rVV10": 0.03, "optB88-vdW": 0.05, "RPBE": 0.15}, {"member": "Mo₃Si(110)", "note": "Its own record lists doubts.", "rev-vdW-DF2": 0.01, "r²SCAN+rVV10": -0.02, "optB88-vdW": 0.0, "RPBE": 0.18}, {"member": "Mo₅Si₃(110)", "note": "Its own record lists doubts.", "rev-vdW-DF2": 0.17, "r²SCAN+rVV10": 0.18, "optB88-vdW": 0.16, "RPBE": 0.13}, {"member": "NbSi₂(10-12)", "note": "It includes a rebuilding of the face, and so isn't only the copies' effect on each other.", "rev-vdW-DF2": 0.2, "r²SCAN+rVV10": 0.2, "optB88-vdW": 0.18, "RPBE": 0.27}, {"member": "Ni(111)", "note": "Its own record lists doubts.", "rev-vdW-DF2": 0.13, "r²SCAN+rVV10": 0.0, "optB88-vdW": 0.12, "RPBE": 0.14}, {"member": "NiAl(100)", "note": "Its own record lists doubts.", "rev-vdW-DF2": 0.09, "r²SCAN+rVV10": 0.12, "optB88-vdW": 0.08, "RPBE": 0.16}, {"member": "NiAl(110)", "note": "Its own record lists doubts.", "rev-vdW-DF2": -0.02, "r²SCAN+rVV10": 0.0, "optB88-vdW": -0.05, "RPBE": 0.02}, {"member": "NiSi(010)", "note": "Its own record lists doubts.", "rev-vdW-DF2": 0.0, "r²SCAN+rVV10": -0.03, "optB88-vdW": -0.01, "RPBE": 0.12}, {"member": "NiSi(111)", "note": "Its own record lists doubts.", "rev-vdW-DF2": 0.2, "r²SCAN+rVV10": 0.21, "optB88-vdW": 0.18, "RPBE": 0.29}, {"member": "NiSi₂(111)", "note": "Its own record lists doubts.", "rev-vdW-DF2": 0.09, "r²SCAN+rVV10": 0.12, "optB88-vdW": 0.06, "RPBE": 0.15}, {"member": "Ni₂Al₃(10-11)", "note": "Its own record lists doubts.", "rev-vdW-DF2": 0.22, "r²SCAN+rVV10": 0.24, "optB88-vdW": 0.19, "RPBE": 0.34}, {"member": "Pt(111)", "rev-vdW-DF2": 0.02, "r²SCAN+rVV10": 0.12, "optB88-vdW": -0.03, "RPBE": -0.09}, {"member": "PtSi(011)", "note": "Its own record lists doubts.", "rev-vdW-DF2": -0.05, "r²SCAN+rVV10": -0.05, "optB88-vdW": -0.07, "RPBE": 0.0}, {"member": "Rh(100)", "note": "Its own record lists doubts.", "rev-vdW-DF2": 0.03, "r²SCAN+rVV10": 0.03, "optB88-vdW": 0.02, "RPBE": 0.11}, {"member": "Rh(111)", "rev-vdW-DF2": 0.14, "r²SCAN+rVV10": 0.13, "optB88-vdW": 0.12, "RPBE": 0.16}, {"member": "Rh(211)", "note": "Its own record lists doubts.", "rev-vdW-DF2": 0.26, "r²SCAN+rVV10": 0.24, "optB88-vdW": 0.25, "RPBE": 0.36}, {"member": "RhAl(110)", "note": "Its own record lists doubts.", "rev-vdW-DF2": 0.02, "r²SCAN+rVV10": 0.01, "optB88-vdW": 0.0, "RPBE": 0.06}, {"member": "Ru(0001)", "rev-vdW-DF2": 0.17, "r²SCAN+rVV10": 0.17, "optB88-vdW": 0.14, "RPBE": 0.2}, {"member": "Ru(10-11)", "note": "Its own record lists doubts.", "rev-vdW-DF2": 0.27, "r²SCAN+rVV10": 0.28, "optB88-vdW": 0.23, "RPBE": 0.31}, {"member": "Ru(10-15)", "rev-vdW-DF2": 0.2, "r²SCAN+rVV10": 0.19, "optB88-vdW": 0.19, "RPBE": 0.3}, {"member": "RuAl(100)", "note": "Its own record lists doubts.", "rev-vdW-DF2": 0.01, "r²SCAN+rVV10": -0.02, "optB88-vdW": -0.02, "RPBE": 0.07}, {"member": "RuAl(110)", "note": "Its own record lists doubts.", "rev-vdW-DF2": 0.04, "r²SCAN+rVV10": 0.0, "optB88-vdW": 0.03, "RPBE": 0.09}, {"member": "ScSi(010)", "note": "Its own record lists doubts.", "rev-vdW-DF2": 0.02, "r²SCAN+rVV10": 0.02, "optB88-vdW": -0.01, "RPBE": 0.03}, {"member": "TaSi₂(10-12)", "note": "Its own record lists doubts.", "rev-vdW-DF2": 0.15, "r²SCAN+rVV10": 0.18, "optB88-vdW": 0.13, "RPBE": 0.13}, {"member": "TiN(100)", "note": "Its own record lists doubts.", "rev-vdW-DF2": -0.07, "r²SCAN+rVV10": -0.06, "optB88-vdW": -0.08, "RPBE": 0.04}, {"member": "TiSi(210)", "note": "Its own record lists doubts.", "rev-vdW-DF2": 0.09, "r²SCAN+rVV10": 0.06, "optB88-vdW": 0.07, "RPBE": 0.22}, {"member": "Ti₅Si₃(0001)", "note": "Its own record lists doubts.", "rev-vdW-DF2": 0.76, "r²SCAN+rVV10": 0.78, "optB88-vdW": 0.73, "RPBE": 0.66}, {"member": "ZrSi₂(021)", "note": "It includes a rebuilding of the face, and so isn't only the copies' effect on each other.", "rev-vdW-DF2": 0.32, "r²SCAN+rVV10": 0.33, "optB88-vdW": 0.28, "RPBE": 0.37}, {"member": "hexagonal MoSi₂(10-11)", "note": "It includes a rebuilding of the face, and so isn't only the copies' effect on each other.", "rev-vdW-DF2": 0.15, "r²SCAN+rVV10": 0.18, "optB88-vdW": 0.13, "RPBE": 0.13}, {"member": "tetragonal MoSi₂(110)", "note": "Its own record lists doubts.", "rev-vdW-DF2": 0.11, "r²SCAN+rVV10": 0.13, "optB88-vdW": 0.1, "RPBE": 0.15}, {"member": "tetragonal MoSi₂(112)", "note": "It includes a rebuilding of the face, and so isn't only the copies' effect on each other.", "rev-vdW-DF2": 0.08, "r²SCAN+rVV10": 0.13, "optB88-vdW": 0.06, "RPBE": 0.16}, {"member": "tetragonal WSi₂(112)", "note": "It includes a rebuilding of the face, and so isn't only the copies' effect on each other.", "rev-vdW-DF2": 0.05, "r²SCAN+rVV10": 0.08, "optB88-vdW": 0.03, "RPBE": 0.12}, {"member": "β-Mo₂N(001)", "note": "Its own record lists doubts.", "rev-vdW-DF2": 0.0, "r²SCAN+rVV10": 0.02, "optB88-vdW": -0.02, "RPBE": 0.14}, {"member": "γ-TiAl(110)", "note": "It includes a rebuilding of the face, and so isn't only the copies' effect on each other.", "rev-vdW-DF2": -0.05, "r²SCAN+rVV10": -0.06, "optB88-vdW": -0.07, "RPBE": 0.1}, {"member": "δ-Ni₂Si(100)", "note": "Its own record lists doubts.", "rev-vdW-DF2": 0.13, "r²SCAN+rVV10": 0.14, "optB88-vdW": 0.11, "RPBE": 0.2}, {"member": "ε-TaN(10-11)", "note": "Its own record lists doubts.", "rev-vdW-DF2": 0.16, "r²SCAN+rVV10": 0.16, "optB88-vdW": 0.13, "RPBE": 0.08}, {"member": "η₂-CuAl(001)", "note": "It includes a rebuilding of the face, and so isn't only the copies' effect on each other.", "rev-vdW-DF2": 0.06, "r²SCAN+rVV10": 0.01, "optB88-vdW": 0.05, "RPBE": 0.11}, {"member": "θ-CuAl₂(001)", "note": "It includes a rebuilding of the face, and so isn't only the copies' effect on each other.", "rev-vdW-DF2": 0.08, "r²SCAN+rVV10": 0.18, "optB88-vdW": 0.04, "RPBE": 0.12}, {"member": "θ-CuAl₂(101)", "note": "It includes a rebuilding of the face, and so isn't only the copies' effect on each other.", "rev-vdW-DF2": -0.04, "r²SCAN+rVV10": 0.01, "optB88-vdW": -0.08, "RPBE": 0.08}], "agreement": {"margin": 0.03, "all methods but RPBE": {"on_each_member's_sign": {"agree": 41, "disagree": 1, "too_close_to_tell": 21}, "on_each_pair's_order": {"agree": 1422, "disagree": 55, "too_close_to_tell": 476}}, "all methods": {"on_each_member's_sign": {"agree": 36, "disagree": 6, "too_close_to_tell": 21}, "on_each_pair's_order": {"agree": 1183, "disagree": 192, "too_close_to_tell": 578}}, "r²SCAN+rVV10 against rev-vdW-DF2": {"on_each_member's_sign": {"agree": 43, "disagree": 0, "too_close_to_tell": 20}, "on_each_pair's_order": {"agree": 1469, "disagree": 23, "too_close_to_tell": 461}, "mean_difference": 0.00333, "mean_absolute_difference_as_percent_of_the_mean_size": 20.7, "mean_absolute_difference_in_changes_between_members_as_percent_of_their_mean_size": 25.8}, "optB88-vdW against rev-vdW-DF2": {"on_each_member's_sign": {"agree": 45, "disagree": 0, "too_close_to_tell": 18}, "on_each_pair's_order": {"agree": 1582, "disagree": 3, "too_close_to_tell": 368}, "mean_difference": -0.0187, "mean_absolute_difference_as_percent_of_the_mean_size": 17.9, "mean_absolute_difference_in_changes_between_members_as_percent_of_their_mean_size": 10.8}, "RPBE against rev-vdW-DF2": {"on_each_member's_sign": {"agree": 43, "disagree": 3, "too_close_to_tell": 17}, "on_each_pair's_order": {"agree": 1304, "disagree": 88, "too_close_to_tell": 561}, "mean_difference": 0.0595, "mean_absolute_difference_as_percent_of_the_mean_size": 60.6, "mean_absolute_difference_in_changes_between_members_as_percent_of_their_mean_size": 48.1}}}]}